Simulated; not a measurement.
{"formula": "Sr3Sn2VO9", "space_group": "C2/m", "property": "infrared spectrum", "method": {"name": "r²SCAN+U (U = 1 eV on V), from the harmonic vibrations at Γ and the Born charges, with those charges from Berry phases, and with the electronic permittivity in HSE06", "program": "dft", "known_error": "In our tests of r²SCAN on 200 measured infrared and Raman lines of 41 crystals, half of the frequencies were within 1.6% and nine in ten within 7%, soft ones worst, but no intensity was compared with a measurement; none of those tests was on a magnet."}, "notes": ["In our tests HSE06's electronic permittivity was 5% below the measured one in MnO, and 7 to 25% below PBEsol+U's in four oxides.", "By symmetry, the optical modes are 9Ag + 6Bg, seen in Raman spectra alone; and 11Au + 16Bu, seen in infrared spectra alone.", "Only a few kinds of bond are examined in naming a mode's motion, so it may also stretch others.", "The magnetic order has less symmetry than the atoms, and the modes are averaged over its domains, so any splitting that it causes is left out.", "The lines are at their harmonic, transverse frequencies, and a negative one is imaginary. Stability away from Γ wasn't calculated. Intensities are areas, averaged over directions and for a mole of the formula as it's written. A relative one has the largest as 100, and is null where symmetry forbids the line. Brackets give the direction of the field that is absorbed. Only the main shares of the kinetic energy are given.", "The values leave out spin–orbit coupling.", "The remaining notes are on the crystal's structure and ground state.", "r²SCAN+U can choose the wrong magnetic order, or give one to a crystal that really has none.", "A U can give moments to a compound with one d electron that really has none, as it does the metal SrVO₃, and VO₂, whose ions really pair.", "With a U, an order of the d orbitals can distort a crystal far more than it really does."], "caution": "Some of these results are doubtful; see the notes after them.", "structure": {"cell": {"a": 9.739, "b": 5.679, "c": 6.921, "beta": 91.02}, "sites": [["Sr", "2a", 0, 0, 0], ["Sr", "4i", 0.3349, 0, 0.3351], ["Sn", "4i", 0.3307, 0, 0.827], ["V", "2c", 0, 0, 0.5], ["O", "2b", 0, 0.5, 0], ["O", "4e", 0.25, 0.25, 0], ["O", "4i", 0.145, 0, 0.6765], ["O", "8j", 0.095, 0.2465, 0.3491]], "relaxed_in": "r²SCAN+U (U = 1 eV on V)", "starting_structure": "a calculated one from the Alexandria database"}, "values": {"infrared_active_lines": 27, "strongest_line_cm-1": null, "as_calculated_for_the_unstable_structure": {"strongest_line_cm-1": 227, "its_intensity_km_per_mol": 2099, "total_intensity_km_per_mol": 15942, "highest_polar_longitudinal_frequency_cm-1": 835, "lines": [{"frequency_cm-1": -68, "symmetry": "Au (∥ b)", "relative_intensity": 2, "raman_active": false, "kinetic_energy": "O 99%"}, {"frequency_cm-1": 32, "symmetry": "Au (∥ b)", "relative_intensity": 9, "raman_active": false, "kinetic_energy": "O 89%"}, {"frequency_cm-1": 55, "symmetry": "Bu (⊥ b)", "relative_intensity": 8, "raman_active": false, "kinetic_energy": "O 86%"}, {"frequency_cm-1": 72, "symmetry": "Bg", "relative_intensity": null, "raman_active": true, "kinetic_energy": "O 97%"}, {"frequency_cm-1": 80, "symmetry": "Bu (⊥ b)", "relative_intensity": 25, "raman_active": false, "kinetic_energy": "Sr 79%, O 17%"}, {"frequency_cm-1": 101, "symmetry": "Ag", "relative_intensity": null, "raman_active": true, "kinetic_energy": "Sr 75%, O 17%"}, {"frequency_cm-1": 102, "symmetry": "Au (∥ b)", "relative_intensity": 5, "raman_active": false, "kinetic_energy": "Sr 91%"}, {"frequency_cm-1": 103, "symmetry": "Bu (⊥ b)", "relative_intensity": 11, "raman_active": false, "kinetic_energy": "Sr 86%"}, {"frequency_cm-1": 104, "symmetry": "Bg", "relative_intensity": null, "raman_active": true, "kinetic_energy": "O 65%, Sr 34%"}, {"frequency_cm-1": 112, "symmetry": "Ag", "relative_intensity": null, "raman_active": true, "kinetic_energy": "Sr 69%, O 28%"}, {"frequency_cm-1": 115, "symmetry": "Bg", "relative_intensity": null, "raman_active": true, "kinetic_energy": "Sr 59%, O 31%"}, {"frequency_cm-1": 120, "symmetry": "Au (∥ b)", "relative_intensity": 26, "raman_active": false, "kinetic_energy": "Sr 60%, O 26%"}, {"frequency_cm-1": 126, "symmetry": "Bu (⊥ b)", "relative_intensity": 17, "raman_active": false, "kinetic_energy": "Sr 69%, O 18%"}, {"frequency_cm-1": 132, "symmetry": "Ag", "relative_intensity": null, "raman_active": true, "kinetic_energy": "O 47%, Sr 44%"}, {"frequency_cm-1": 135, "symmetry": "Bu (⊥ b)", "relative_intensity": 20, "raman_active": false, "kinetic_energy": "Sr 66%, O 20%"}, {"frequency_cm-1": 210, "symmetry": "Au (∥ b)", "relative_intensity": 8, "raman_active": false, "kinetic_energy": "O 96%"}, {"frequency_cm-1": 226, "symmetry": "Au (∥ b)", "relative_intensity": 0, "raman_active": false, "kinetic_energy": "O 99%"}, {"frequency_cm-1": 227, "symmetry": "Bu (⊥ b)", "relative_intensity": 100, "raman_active": false, "kinetic_energy": "O 58%, Sn 38%"}, {"frequency_cm-1": 233, "symmetry": "Bu (⊥ b)", "relative_intensity": 7, "raman_active": false, "kinetic_energy": "O 93%"}, {"frequency_cm-1": 257, "symmetry": "Au (∥ b)", "relative_intensity": 79, "raman_active": false, "kinetic_energy": "O 61%, Sn 35%"}, {"frequency_cm-1": 260, "symmetry": "Bu (⊥ b)", "relative_intensity": 90, "raman_active": false, "kinetic_energy": "O 60%, Sn 35%"}, {"frequency_cm-1": 264, "symmetry": "Ag", "relative_intensity": null, "raman_active": true, "kinetic_energy": "Sn 83%"}, {"frequency_cm-1": 270, "symmetry": "Bg", "relative_intensity": null, "raman_active": true, "kinetic_energy": "Sn 84%"}, {"frequency_cm-1": 275, "symmetry": "Ag", "relative_intensity": null, "raman_active": true, "kinetic_energy": "Sn 87%"}, {"frequency_cm-1": 300, "symmetry": "Bu (⊥ b)", "relative_intensity": 10, "raman_active": false, "kinetic_energy": "V 58%, O 33%"}, {"frequency_cm-1": 314, "symmetry": "Au (∥ b)", "relative_intensity": 13, "raman_active": false, "kinetic_energy": "V 62%, O 29%"}, {"frequency_cm-1": 322, "symmetry": "Bu (⊥ b)", "relative_intensity": 11, "raman_active": false, "kinetic_energy": "O 72%, V 26%"}, {"frequency_cm-1": 354, "symmetry": "Ag", "relative_intensity": null, "raman_active": true, "kinetic_energy": "O 95%"}, {"frequency_cm-1": 355, "symmetry": "Au (∥ b)", "relative_intensity": 8, "raman_active": false, "kinetic_energy": "O 79%, V 17%"}, {"frequency_cm-1": 372, "symmetry": "Bu (⊥ b)", "relative_intensity": 8, "raman_active": false, "kinetic_energy": "O 47%, V 44%"}, {"frequency_cm-1": 375, "symmetry": "Bg", "relative_intensity": null, "raman_active": true, "kinetic_energy": "O 97%"}, {"frequency_cm-1": 414, "symmetry": "Ag", "relative_intensity": null, "raman_active": true, "kinetic_energy": "O 95%"}, {"frequency_cm-1": 426, "symmetry": "Bu (⊥ b)", "relative_intensity": 4, "raman_active": false, "kinetic_energy": "O 63%, V 31%"}, {"frequency_cm-1": 533, "symmetry": "Au (∥ b)", "relative_intensity": 21, "raman_active": false, "kinetic_energy": "O 99%"}, {"frequency_cm-1": 536, "symmetry": "Bu (⊥ b)", "relative_intensity": 41, "raman_active": false, "kinetic_energy": "O 96%", "motion": "stretches V–O"}, {"frequency_cm-1": 571, "symmetry": "Ag", "relative_intensity": null, "raman_active": true, "kinetic_energy": "O 99%", "motion": "stretches V–O"}, {"frequency_cm-1": 589, "symmetry": "Bg", "relative_intensity": null, "raman_active": true, "kinetic_energy": "O 97%", "motion": "stretches V–O"}, {"frequency_cm-1": 644, "symmetry": "Bu (⊥ b)", "relative_intensity": 98, "raman_active": false, "kinetic_energy": "O 94%", "motion": "stretches V–O"}, {"frequency_cm-1": 678, "symmetry": "Au (∥ b)", "relative_intensity": 63, "raman_active": false, "kinetic_energy": "O 95%"}, {"frequency_cm-1": 680, "symmetry": "Bu (⊥ b)", "relative_intensity": 74, "raman_active": false, "kinetic_energy": "O 95%"}, {"frequency_cm-1": 813, "symmetry": "Ag", "relative_intensity": null, "raman_active": true, "kinetic_energy": "O 98%", "motion": "stretches V–O"}, {"frequency_cm-1": 831, "symmetry": "Bu (⊥ b)", "relative_intensity": 1, "raman_active": false, "kinetic_energy": "O 97%"}]}}, "ground_state": {"method": "r²SCAN+U", "program": "dft", "energy_above_hull_meV_per_atom": 50, "magnetic_order": "antiferromagnetic"}, "notes_on_the_results": {"notes": ["The second strongest line, at 644 cm⁻¹, is 98% as strong as the strongest, so a small error could make them change places. No line or strength counts as a value, since the structure is unstable.", "The Born charges, as means over directions and each element's atoms, are 2.55 for Sr, 4.71 for Sn, 5.66 for V and −2.52 for O. A line's dipole needn't follow from the mean Born charges, since their principal values run from −4.82 to −1.70 for O.", "An imaginary frequency means that in r²SCAN+U the crystal would distort along that vibration. Moving the atoms along the vibration at 68i cm⁻¹ would lower the space group to C2.", "The remaining notes are on the crystal's structure and ground state.", "The crystal's relaxation began in space group P-3m1 with 15 atoms in the primitive cell, and didn't keep that symmetry."]}, "run_times": {"this_property": ["r²SCAN+U finite-difference Γ-point phonons with their ground state (30 atoms, 72 k-points, spin-polarised): 81 min on 16 vCPUs (Intel Xeon).", "r²SCAN+U single point with Berry-phase polarisation, 46 runs (30 atoms, 168 k-points, spin-polarised): 60 s to 8.7 min each on 16 vCPUs, summing to 2.1 h.", "HSE06 single point (30 atoms, 24 k-points, spin-polarised): 12 min on 16 vCPUs (Intel Xeon).", "HSE06 DFPT permittivity and Born charges with their ground state (30 atoms, 24 k-points, further k-points of its own for the field's response, spin-polarised): 18 min on 32 vCPUs (Intel Xeon).", "Together these used 68 vCPU-hours."]}}